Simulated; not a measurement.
{"material": "amorphous SiO₂/largely crystalline HfO₂ with an oxide layer of 50% Nb and 50% Y", "family": "dipole layers between amorphous silica and largely crystalline hafnia", "design": {"dopant": "Nb", "codopant": "Y", "share": 50}, "added_cations_1e14_per_cm2": {"Nb": 3.63, "Y": 3.63}, "method": "Learned potentials made this structure. NEP89 quenched the two films, and PET-MAD relaxed them, and then, with every mass set to 25 u, melted the middle of the stack at 5000 K, held it at 3200 K for 4.5 ps, cooled it to 1400 K in 9 ps and then to 100 K, and relaxed it. r²SCAN at 500 eV (PAW, Γ point, dipole correction) then relaxed it for up to 12 steps, towards 0.12 eV/Å. Atoms tagged 0 stayed where the potentials put them, and those tagged 2 moved as one body. The undoped stacks' and crystalline oxides' values were calculated beforehand in the DFT code, with the same PAW files. A threshold shift is the vacuum step of a blank, which is the same stack with a layer of HfO₂, less this stack's.", "check_against_measurements": "This method missed its check: for six elements, differences between mean shifts were 0.32 V off, where 0.25 was allowed and predicting no change gives 0.44. That supports a large change's direction, and not its size. The other quantities are unchecked. No measured shift was compared for Nb. Measured with Y alone, in other stacks: −0.14 V for 0.1 nm of its oxide, and −0.22 V for 0.7 nm (Zheng et al., IEEE Transactions on Electron Devices, 2022).", "limits": "There is no silicon channel, gate metal or fixed charge, and the layer was put at the interface by hand. The potentials have no explicit long-range electrostatics. PET-MAD's energies favour large dipoles more than r²SCAN's do, so it probably exaggerates differences between layers. The slab's free faces can set its gap. The melt's height is fixed by an assumed volume for each oxide, which the added thickness mostly repeats.", "note": "This is one small glass. Its step scatters from glass to glass by 0.6 to 1.2 V, depending on the layer, so only the mean of many is a prediction. A state's shares are as the DFT code divides it among the atoms, and another division would give other shares.", "zero_of_the_shifts": "The blank only adds HfO₂ to HfO₂, which should shift nothing, yet its vacuum step lies 0.26 ± 0.05 V from that of the stack with no layer, for an unknown cause. So the zero of these shifts is unsure by about that much, and those from the blank were mostly more negative than the measured ones. This layer's mean shift is negative from the blank and positive from the stack with no layer, so the calculation doesn't show which way it moves a threshold.", "threshold_shift_of_all_cells_V": {"mean": -0.158, "standard_error": 0.061, "cells": 126, "mean_from_the_stack_with_no_layer": 0.104}, "r2SCAN": {"vacuum_step_hafnia_less_silica_eV": -0.76, "slab_gap_eV": 3.211, "highest_filled_state_shares": {"O": 0.95, "Si": 0.0, "Hf": 0.05, "Nb": 0.0, "Y": 0.0}, "lowest_empty_state_shares": {"O": 0.31, "Si": 0.01, "Hf": 0.03, "Nb": 0.64, "Y": 0.01}, "threshold_shift_V": -1.064, "largest_force_left_eV_per_angstrom": 0.101, "dopants": {"Nb": {"effective_coordination_number": 4.75, "oxygen_bond_angstrom": 1.924, "share_of_its_oxygens_on_Si": 0.42, "share_of_its_oxygens_on_Hf": 0.37}, "Y": {"effective_coordination_number": 4.85, "oxygen_bond_angstrom": 2.224, "share_of_its_oxygens_on_Si": 0.47, "share_of_its_oxygens_on_Hf": 0.53}}, "Si_O_Si_bridges": 40, "oxygens_on_one_Si": 16, "O_O_bonds": 0}, "structure_from_the_learned_potentials": {"cell_angstrom": [10.5, 10.5, 30.0], "elements": "O Si O O O O O O Si Si O O O Si O O O Si O O Si O O O Si Si O Si Si Si Si O O O O O O Si Si O Si O Si O O O O O Si Si O O O Si O O O Si O O Si O Si O O Si Si O O O O O Hf O O O Hf O O O O O O O O O Hf O Hf O O O O O O O Hf O O O O O Hf O Hf O O O Hf O Hf Hf Hf O O O Hf O Hf Hf O O O Hf Hf O Hf O Hf O O Hf O O O Hf O Hf Hf Hf O Hf O O Nb O O O O O Y O O Y Y Nb O Y O O O Nb O O O O O Nb", "tags": "110000110001111101010001101100011000100010010101110001001001010101101000212111222211222212122122111221111212222212121111211221222122111112122111111111111111111111111111", "positions_angstrom": [[9.363, 5.023, 14.582], [0.816, 1.13, 9.583], [7.84, 9.416, 5.953], [8.157, 5.403, 7.743], [1.144, 0.239, 6.2], [3.814, 4.537, 5.941], [6.268, 8.826, 10.627], [6.451, 0.934, 10.037], [5.002, 1.686, 6.476], [2.759, 5.348, 6.903], [5.724, 2.92, 5.73], [3.503, 2.337, 11.976], [4.107, 10.167, 10.039], [4.214, 1.302, 13.038], [6.288, 5.627, 14.81], [1.743, 6.237, 14.206], [7.448, 3.324, 9.251], [6.024, 7.139, 14.275], [1.737, 1.59, 8.322], [3.309, 10.476, 12.688], [8.158, 5.497, 6.115], [0.932, 2.723, 6.002], [3.029, 6.828, 6.322], [7.88, 7.003, 11.396], [9.127, 7.979, 11.823], [9.995, 9.21, 9.006], [9.807, 8.538, 10.454], [9.884, 3.384, 11.199], [6.322, 9.556, 6.519], [4.019, 7.942, 6.937], [8.679, 4.283, 8.793], [5.614, 6.12, 10.18], [5.552, 7.114, 12.616], [1.177, 5.092, 6.802], [6.14, 9.698, 8.137], [0.122, 8.522, 5.957], [8.602, 2.539, 11.734], [4.744, 5.787, 8.799], [5.435, 4.437, 6.184], [9.903, 0.354, 9.055], [4.491, 4.915, 17.607], [5.652, 0.36, 5.859], [0.051, 3.935, 6.58], [3.185, 4.991, 11.266], [9.838, 3.474, 7.975], [5.105, 3.359, 10.276], [8.956, 8.503, 7.993], [1.616, 0.13, 10.576], [2.929, 9.869, 11.201], [6.095, 2.45, 9.385], [4.578, 7.365, 8.374], [5.369, 8.294, 6.106], [9.338, 4.465, 5.626], [6.311, 7.251, 11.146], [8.583, 6.984, 5.715], [2.973, 9.179, 6.847], [0.402, 2.447, 10.386], [1.333, 9.26, 6.804], [5.412, 1.902, 8.021], [10.481, 3.742, 12.667], [9.041, 8.372, 6.371], [5.741, 0.916, 12.746], [1.845, 1.586, 6.702], [10.117, 7.163, 12.794], [5.596, 4.886, 7.746], [4.144, 3.759, 11.576], [5.652, 9.991, 9.651], [3.397, 1.702, 6.293], [2.762, 8.295, 11.427], [3.217, 5.222, 8.486], [0.969, 8.95, 8.36], [6.674, 5.241, 5.486], [6.413, 7.765, 24.088], [4.264, 2.093, 14.495], [10.369, 6.026, 24.462], [7.276, 10.112, 16.175], [3.96, 8.343, 16.691], [8.926, 2.533, 20.898], [2.311, 9.522, 24.509], [5.116, 9.514, 24.458], [2.63, 4.267, 22.685], [10.41, 4.278, 22.498], [10.07, 0.026, 16.228], [9.502, 3.417, 18.423], [2.312, 6.017, 24.503], [7.886, 0.768, 22.697], [6.412, 0.765, 24.085], [7.558, 9.519, 24.514], [10.142, 4.057, 20.268], [10.416, 0.769, 22.501], [6.487, 9.822, 20.144], [10.362, 2.53, 24.452], [2.635, 0.767, 22.694], [6.273, 2.687, 20.178], [5.166, 7.759, 22.5], [7.888, 7.772, 22.704], [8.618, 9.626, 14.864], [9.278, 5.804, 20.775], [4.931, 4.244, 12.942], [5.159, 4.264, 22.492], [2.306, 2.521, 24.504], [5.88, 1.025, 18.226], [2.408, 2.463, 19.248], [9.214, 9.498, 20.883], [10.33, 1.786, 17.288], [10.418, 7.783, 22.509], [0.491, 0.116, 18.715], [7.882, 4.273, 22.692], [3.75, 6.016, 22.975], [7.553, 2.519, 24.503], [9.0, 6.022, 22.988], [1.162, 4.271, 24.081], [0.135, 9.034, 17.471], [5.165, 0.761, 22.497], [8.755, 8.637, 18.253], [5.115, 6.01, 24.454], [5.283, 7.973, 20.311], [0.656, 5.761, 16.653], [8.951, 7.676, 20.085], [5.039, 4.22, 20.372], [5.111, 2.517, 24.45], [8.57, 0.966, 18.578], [0.309, 7.382, 18.988], [1.168, 7.772, 24.092], [1.162, 0.771, 24.086], [4.321, 6.128, 20.715], [3.751, 9.518, 22.98], [7.558, 6.015, 24.512], [8.995, 2.522, 22.978], [4.05, 9.525, 20.863], [10.368, 9.53, 24.472], [3.746, 2.518, 22.974], [3.796, 2.642, 20.876], [9.964, 8.091, 15.567], [1.985, 8.17, 17.239], [7.063, 9.88, 18.114], [1.76, 2.259, 17.353], [6.408, 4.266, 24.08], [9.829, 0.804, 20.292], [9.004, 9.522, 22.992], [2.636, 7.77, 22.696], [5.09, 0.782, 20.251], [3.83, 10.13, 16.14], [7.075, 7.204, 20.077], [5.65, 3.818, 14.72], [5.915, 4.899, 18.418], [3.515, 0.909, 18.945], [1.377, 4.744, 19.315], [9.409, 4.624, 10.216], [6.228, 2.797, 16.265], [4.218, 1.574, 16.706], [8.664, 9.292, 12.661], [4.284, 4.41, 16.105], [7.261, 2.85, 18.227], [3.201, 6.624, 12.635], [10.474, 6.45, 14.564], [5.335, 8.502, 18.167], [7.642, 0.655, 12.026], [7.274, 8.076, 14.491], [0.827, 2.269, 20.376], [3.568, 6.269, 17.766], [1.536, 6.229, 18.096], [3.811, 3.809, 18.626], [8.774, 1.025, 13.943], [7.339, 3.372, 13.938], [9.821, 2.705, 15.641], [4.579, 7.545, 14.936], [9.146, 3.009, 13.932]]}, "structure_after_r2SCAN": {"cell_angstrom": [10.5, 10.5, 30.0], "elements": "O Si O O O O O O Si Si O O O Si O O O Si O O Si O O O Si Si O Si Si Si Si O O O O O O Si Si O Si O Si O O O O O Si Si O O O Si O O O Si O O Si O Si O O Si Si O O O O O Hf O O O Hf O O O O O O O O O Hf O Hf O O O O O O O Hf O O O O O Hf O Hf O O O Hf O Hf Hf Hf O O O Hf O Hf Hf O O O Hf Hf O Hf O Hf O O Hf O O O Hf O Hf Hf Hf O Hf O O Nb O O O O O Y O O Y Y Nb O Y O O O Nb O O O O O Nb", "tags": "110000110001111101010001101100011000100010010101110001001001010101101000212111222211222212122122111221111212222212121111211221222122111112122111111111111111111111111111", "positions_angstrom": [[9.219, 5.03, 14.477], [0.814, 1.127, 9.574], [7.84, 9.416, 5.953], [8.157, 5.403, 7.743], [1.144, 0.239, 6.2], [3.814, 4.537, 5.941], [6.226, 8.818, 10.604], [6.438, 0.935, 10.012], [5.002, 1.686, 6.476], [2.759, 5.348, 6.903], [5.724, 2.92, 5.73], [3.436, 2.294, 11.87], [4.08, 10.172, 9.998], [4.148, 1.268, 12.94], [6.211, 5.59, 14.726], [1.668, 6.228, 14.162], [7.448, 3.324, 9.251], [5.948, 7.102, 14.196], [1.737, 1.59, 8.322], [3.256, 10.431, 12.635], [8.158, 5.497, 6.115], [0.932, 2.723, 6.002], [3.029, 6.828, 6.322], [7.857, 6.997, 11.33], [9.087, 7.978, 11.784], [9.995, 9.21, 9.006], [9.814, 8.523, 10.439], [9.924, 3.408, 11.161], [6.322, 9.556, 6.519], [4.019, 7.942, 6.937], [8.679, 4.283, 8.793], [5.612, 6.096, 10.162], [5.504, 7.086, 12.547], [1.177, 5.092, 6.802], [6.14, 9.698, 8.137], [0.122, 8.522, 5.957], [8.642, 2.547, 11.671], [4.744, 5.787, 8.799], [5.435, 4.437, 6.184], [9.903, 0.354, 9.055], [4.315, 4.87, 17.416], [5.652, 0.36, 5.859], [0.051, 3.935, 6.58], [3.105, 4.96, 11.207], [9.838, 3.474, 7.975], [5.077, 3.358, 10.231], [8.956, 8.503, 7.993], [1.586, 0.099, 10.553], [2.904, 9.828, 11.146], [6.09, 2.454, 9.373], [4.578, 7.365, 8.374], [5.369, 8.294, 6.106], [9.338, 4.465, 5.626], [6.287, 7.246, 11.109], [8.583, 6.984, 5.715], [2.973, 9.179, 6.847], [0.441, 2.462, 10.364], [1.333, 9.26, 6.804], [5.412, 1.902, 8.021], [10.501, 3.788, 12.622], [9.041, 8.372, 6.371], [5.676, 0.895, 12.647], [1.845, 1.586, 6.702], [10.064, 7.16, 12.755], [5.596, 4.886, 7.746], [4.067, 3.728, 11.498], [5.63, 9.996, 9.639], [3.397, 1.702, 6.293], [2.753, 8.253, 11.344], [3.217, 5.222, 8.486], [0.969, 8.95, 8.36], [6.674, 5.241, 5.486], [6.148, 7.743, 23.88], [4.179, 2.06, 14.381], [10.104, 6.004, 24.253], [7.105, 10.106, 16.027], [3.764, 8.309, 16.524], [8.688, 2.517, 20.677], [2.046, 9.5, 24.3], [4.851, 9.492, 24.25], [2.364, 4.245, 22.476], [10.145, 4.256, 22.29], [9.918, -0.004, 16.109], [9.316, 3.389, 18.229], [2.046, 5.995, 24.294], [7.62, 0.746, 22.489], [6.146, 0.744, 23.876], [7.292, 9.497, 24.306], [9.939, 4.031, 20.08], [10.151, 0.747, 22.293], [6.252, 9.786, 19.976], [10.096, 2.508, 24.244], [2.37, 0.745, 22.485], [6.032, 2.653, 20.038], [4.901, 7.737, 22.292], [7.623, 7.75, 22.496], [8.503, 9.635, 14.774], [9.028, 5.759, 20.574], [4.88, 4.206, 12.837], [4.894, 4.242, 22.284], [2.04, 2.5, 24.295], [5.692, 0.986, 18.073], [2.199, 2.431, 19.077], [8.956, 9.484, 20.688], [10.165, 1.76, 17.138], [10.153, 7.761, 22.3], [0.311, 0.094, 18.581], [7.617, 4.251, 22.483], [3.484, 5.994, 22.767], [7.287, 2.497, 24.295], [8.735, 6.0, 22.78], [0.896, 4.249, 23.873], [-0.034, 8.998, 17.366], [4.9, 0.739, 22.289], [8.567, 8.599, 18.09], [4.849, 5.988, 24.245], [5.05, 7.938, 20.12], [0.477, 5.717, 16.535], [8.735, 7.644, 19.918], [4.813, 4.197, 20.174], [4.845, 2.495, 24.242], [8.376, 0.924, 18.401], [0.114, 7.338, 18.846], [0.902, 7.75, 23.883], [0.897, 0.749, 23.878], [4.058, 6.102, 20.505], [3.486, 9.496, 22.772], [7.292, 5.993, 24.304], [8.73, 2.5, 22.77], [3.805, 9.49, 20.651], [10.102, 9.508, 24.264], [3.481, 2.496, 22.766], [3.545, 2.641, 20.679], [9.85, 8.065, 15.466], [1.812, 8.13, 17.142], [6.874, 9.84, 17.955], [1.585, 2.214, 17.182], [6.142, 4.244, 23.872], [9.621, 0.776, 20.121], [8.739, 9.5, 22.784], [2.371, 7.748, 22.488], [4.867, 0.745, 20.071], [3.611, 10.091, 15.974], [6.852, 7.191, 19.866], [5.574, 3.78, 14.612], [5.715, 4.872, 18.263], [3.31, 0.88, 18.766], [1.203, 4.718, 19.179], [9.423, 4.646, 10.196], [6.104, 2.767, 16.156], [4.045, 1.528, 16.569], [8.592, 9.298, 12.587], [4.142, 4.386, 15.907], [7.087, 2.802, 18.134], [3.132, 6.59, 12.59], [10.392, 6.424, 14.519], [5.134, 8.475, 17.971], [7.614, 0.689, 11.989], [7.197, 8.034, 14.41], [0.605, 2.257, 20.198], [3.384, 6.217, 17.584], [1.372, 6.202, 17.97], [3.627, 3.737, 18.394], [8.671, 1.035, 13.886], [7.268, 3.327, 13.831], [9.84, 2.714, 15.476], [4.478, 7.502, 14.806], [9.102, 3.047, 13.828]]}, "run_times": ["melt and quench of 2 cells with the learned potential PET-MAD, 64 runs (168 atoms): 2,430 to 6,181 s each on 4 vCPUs (AMD EPYC, Intel Xeon).", "r²SCAN relaxation, 128 runs (168 atoms): 105 to 1,023 s each on 16 vCPUs (AMD EPYC, Intel Xeon).", "HSE06 single point, 4 runs (168 atoms): 433 to 1,474 s each on 16 vCPUs (AMD EPYC, Intel Xeon)."]}